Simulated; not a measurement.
{"formula": "Ag2InBi2", "space_group": "P2_1/m", "property": "plasma frequency and Fermi velocity", "method": {"name": "r²SCAN+rVV10", "program": "The DFT code and BoltzTraP2 26.3.1", "known_error": "In our tests on 28 metals, its plasma frequencies missed the measured ones by 13% in the median and were mostly too high, most of all in the magnets Fe and FeSn, at 1.7 and 2.6 times the measured."}, "notes": ["BoltzTraP2 interpolated the bands from 10489 irreducible k-points. The sums over the Fermi surface are at 300 K, without spin–orbit coupling. The plasma frequency is Drude's, unscreened. All electrons are taken to have one mean free path λ, which isn't calculated. Correlations that make electrons heavier are left out."], "structure": {"cell": {"a": 6.383, "b": 4.591, "c": 9.039, "beta": 109.75}, "sites": [["Ag", "2e", 0.0686, 0.25, 0.1068], ["Ag", "2e", 0.0807, 0.25, 0.4378], ["In", "2e", 0.0698, 0.25, 0.7576], ["Bi", "2e", 0.519, 0.25, 0.3702], ["Bi", "2e", 0.598, 0.25, 0.8979]], "relaxed_in": "r²SCAN+rVV10", "starting_structure": "a calculated one from the Alexandria database"}, "values": {"plasma_frequency_eV": 5.26, "rms_fermi_velocity_1e5_m_per_s": 9.04, "resistivity_times_mean_free_path_1e-16_ohm_m2": 17.0, "lowest_plasma_frequency_eV": 4.76, "highest_plasma_frequency_eV": 5.75, "resistivity_times_mean_free_path_along_best_axis_1e-16_ohm_m2": 14.6, "resistivity_times_mean_free_path_along_worst_axis_1e-16_ohm_m2": 19.9}, "ground_state": {"method": "r²SCAN+rVV10", "program": "dft", "energy_above_hull_meV_per_atom": 105, "magnetic_order": "none"}, "notes_on_the_results": {"notes": ["The plasma frequency is 5.75 eV along b, 5.22 at 17° from the normal to the ab plane and 4.76 at 17° from a, with a root mean square of 5.26. On their own k-mesh, these sums have 0.32 states per eV and atom at the Fermi level.", "The resistivity times λ is 14.6 × 10⁻¹⁶ Ω m² along b, 17.3 along [101] and 19.9 at 20° from [10−1], with a harmonic mean of 17.0.", "The remaining notes are on the crystal's structure and ground state.", "The crystal's relaxation began in space group P-1 with 10 atoms in the primitive cell, and ended within 0.03 Å of the higher symmetry of space group P2_1/m."]}, "run_times": {"this_property": ["r²SCAN+rVV10 single point with band energies, 19 runs (10 atoms, 192 k-points): from 20 s (bands at 434 k-points) to 2.1 min (bands at 1,166 k-points) on 16 vCPUs, summing to 14 min.", "BoltzTraP2, band interpolation and Boltzmann transport, 3 runs (10 atoms, 6 bands): from 10 s (170 irreducible k-points) to 17 s (1,189 irreducible k-points) on 4 vCPUs (AMD EPYC), summing to 39 s.", "BoltzTraP2, band interpolation and Boltzmann transport, 2 runs (10 atoms, 6 bands): 27 s (3,537 irreducible k-points) and 4.5 min (10,489 irreducible k-points) on 32 vCPUs.", "Together these used 6.5 vCPU-hours."]}}